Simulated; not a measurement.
{"formula": "RuZn3", "space_group": "I4/mmm", "property": "surface energy and work function", "of": {"face": "(1 0 1)", "terminations": ["Zn, with Zn at 0.46 Å, Zn at 0.90 Å and Ru at 1.38 Å beneath it as cut", "Zn, with Zn at 0.44 Å and Ru at 0.91 Å beneath it as cut"]}, "method": {"name": "r²SCAN on a slab", "program": "dft", "known_error": "In our r²SCAN tests on four faces of Fe and Ni, work functions were 0.25 to 1.0 eV too low, and Fe's mean surface energy matched measurement; other magnets' are untested."}, "notes": ["The slab was started in the crystal's magnetic order, and no other was tried at the face.", "The surface stress is rough: in our test on one face of a metal, it went from 0.8 to 1.9 N/m with the mesh and the thickness.", "The moments are sizes, for each element's outermost atoms, however deep those lie. Each is within a sphere whose radius is about 0.4 of its atom's shortest bond, so a change in that bond at the face changes the value by that alone.", "The cut breaks 33.5 Zn–Zn (2.63 to 2.74 Å) and 26.8 Ru–Zn (2.63 to 2.77 Å) bonds per nm², for the two new faces together.", "The slab's two sides differ, so its energy and stress are their means, and any pair of numbers is in the order of the terminations.", "The slab is bare and stoichiometric. A learned potential (PET-OMat) chose its cut and starting positions, from which r²SCAN relaxed it, with its middle held. A reconstruction may have been missed, and no other thickness was tried.", "The remaining notes are on the crystal's structure and ground state.", "r²SCAN can give a metal moments that are too large, or that the real one lacks, and can choose the wrong order."], "caution": "The crystal's structure or ground state is in some doubt; see the notes after the results.", "values": {"mean_surface_energy_J_per_m2": 1.76, "work_function_eV": [3.99, 4.23], "mean_tensile_surface_stress_averaged_over_directions_N_per_m": 1.8, "outer_atoms_move_out_from_slab_middle_A": [{"Zn": -0.04}, {"Zn": -0.21}], "moment_within_spheres_of_topmost_atoms_μB": [{"Ru": 0.21}, {"Ru": 0.89}], "their_moment_within_spheres_in_the_crystal_μB": [{"Ru": 0.72}, {"Ru": 0.72}]}, "structure": {"cell": {"a": 3.717, "c": 15.643}, "sites": [["Ru", "4e", 0, 0, 0.119], ["Zn", "4c", 0, 0.5, 0], ["Zn", "4d", 0, 0.5, 0.25], ["Zn", "4e", 0, 0, 0.3714]], "relaxed_in": "r²SCAN", "starting_structure": "a measured one from the Crystallography Open Database", "slab": {"atoms": 24, "thickness_A": 10.8, "surface_cell": {"a": 3.72, "b": 8.25, "gamma": 103.0}}}, "ground_state": {"method": "r²SCAN", "program": "dft", "energy_above_hull_meV_per_atom": 0, "magnetic_order": "antiferromagnetic"}, "notes_on_the_results": {"notes": ["Another cut of this face gives 1.71 J/m².", "The remaining notes are on the crystal's structure and ground state.", "Learned potentials relaxed some other structures of this formula and put them higher, and DFT didn't calculate them, so one may still be lower.", "The ground state leaves out spin–orbit coupling, which is strong on Ru, and can change or remove the moments, and with them the order and any gap."]}, "run_times": {"this_property": ["The learned potential PET-OMat, first guess at the structure, which DFT may not use (8 atoms): 7 s on 4 vCPUs (AMD EPYC).", "The learned potential PET-OMat, screening and relaxations of candidate slabs, 3 runs (at most 96 atoms): from 31 s (1 face) to 2.5 min (14 faces) on 16 vCPUs (AMD EPYC), summing to 3.6 min.", "r²SCAN relaxation in a fixed cell, 6 runs (spin-polarised, cell with vacuum): from 44 s (32 atoms, 49 k-points, 4 steps) to 6.9 min (48 atoms, 25 k-points, 5 steps) on 16 vCPUs, summing to 17 min.", "r²SCAN single point, 10 runs (spin-polarised): from 63 s (8 atoms, 1,980 k-points) to 12 min (48 atoms, 56 k-points, cell with vacuum) on 16 vCPUs, summing to 41 min.", "Together these used 17 vCPU-hours.", "These runs were for 5 cuts of its faces together."]}}